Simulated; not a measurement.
{"formula": "Ca3Al2Si3O12", "space_group": "Ia-3d", "property": "orbital make-up of the electronic states", "method": {"name": "r²SCAN, with Löwdin's projections of the states", "program": "our DFT code", "known_error": "In our tests on 61 crystals, our DFT code and VASP agreed within 0.05 eV on a centre and 1 point on a share nine times in ten, but another choice of orbitals often changes a share by 10 to 60% of itself, and typically moves a centre by 0.1 eV, or by 0.3 for an early metal's d and 0.7 for a metal's p."}, "notes": ["Our DFT code projects the states on free atoms' orbitals, made orthogonal by Löwdin's method, and our own script averages over energy, so counts and shares are approximate.", "A shell's centre is the mean energy of the middle 80% of its filled states, over all its element's atoms, and its marks are the means around their 10% and 90% points. Its count includes its share of the bonds, so a formally empty shell has one too.", "What a shell has below the lowest energy that is counted, as in the 2s bands of N, O and F, is left out, so its count can be short.", "Energies are from the valence-band top, and states are counted down to −12 eV. A shell may have gaps between its marks, so its centre is a mean and needn't be a level. Weight in a distant band can pull a mark far out, and the centre too.", "The shares of the highest filled and the lowest empty state are means over any states that are degenerate with them. Those within 0.3 eV can differ, since a flatter band nearby can outweigh that state.", "The empty d shell of Ca is projected on for the shares, and not for the counts.", "The d shell of Ca is wide enough to take in part of the neighbours' states, so its weight in the filled states can be too high.", "The remaining notes are on the crystal's structure and ground state.", "The gap in r²SCAN is typically 20 to 30% too narrow, by our tests."], "caution": "Some of these results are doubtful; see the notes after them.", "values": {"filled_shells": {"Al 3p": {"electrons_per_atom": 0.7, "centre_eV": -4.18, "lower_mark_eV": -6.2, "upper_mark_eV": -2.3}, "Si 3p": {"electrons_per_atom": 0.9, "centre_eV": -3.96, "lower_mark_eV": -5.2, "upper_mark_eV": -2.1}, "O 2p": {"electrons_per_atom": 5.2, "centre_eV": -2.22, "lower_mark_eV": -5.2, "upper_mark_eV": -0.4}}, "shares_within_0.3_eV_of_the_valence_band_top_percent": {"O 2p": 96, "Ca 3d": 3, "the rest": 2}, "shares_within_0.3_eV_of_the_conduction_band_bottom_percent": {"Ca 3d": 50, "O 2p": 2, "Al 3p": 1, "the rest": 47}, "shares_of_the_highest_filled_state_percent": {"O 2p": 96, "Ca 3d": 2, "the rest": 1}, "shares_of_the_lowest_empty_state_percent": {"Ca 3d": 41, "O 2p": 1, "the rest": 58}}, "structure": {"cell": {"a": 11.846}, "sites": [["Ca", "24c", 0.125, 0, 0.25], ["Al", "16a", 0, 0, 0], ["Si", "24d", 0.375, 0, 0.25], ["O", "96h", 0.0383, 0.0451, 0.6512]], "relaxed_in": "r²SCAN", "starting_structure": "a measured one from the Crystallography Open Database"}, "ground_state": {"method": "r²SCAN", "program": "our DFT code", "energy_above_hull_meV_per_atom": 0, "magnetic_order": "none"}, "notes_on_the_results": {"notes": ["The rest of the states lies in shells that aren't named, such as most elements' outer s, or in no orbital, as between the atoms. At the conduction-band bottom it is so large that the named shells are a poor description. Most metals' empty p shells aren't projected on, so their neighbours' counts and shares take in part of that weight."]}, "run_times": {"this_property": ["Our DFT code, r²SCAN single point with density of states, 2 runs (80 atoms, 3×3×3 k-mesh, 7×7×7 k-mesh for the density of states): 78 to 85 s each on 16 vCPUs (AMD EPYC).", "Of these, the runs added for the analysis of the shells (methods run: r²SCAN) used 23 vCPU-minutes.", "Of these, the runs added for the analysis of the band edges (methods run: r²SCAN) used 21 vCPU-minutes.", "A calculation may also rest on runs that weren't added for it."]}}